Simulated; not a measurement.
{"formula": "YCoRhGe2", "space_group": "I-4m2", "property": "electric field gradients and quadrupole couplings", "method": {"name": "r²SCAN", "program": "dft", "known_error": "In our tests on 74 crystals, none a known magnet or with a U, 83 quadrupole couplings lay typically 10% from the measured ones, but small ones can be far off, and in four salts with nearly degenerate d orbitals Fe's Mössbauer splittings were mostly 1.6 to 3 times too large."}, "notes": ["The gradients are for atoms at rest. Vzz is the tensor's principal value of largest size. A coupling is the size of eQVzz/h, for the isotope's tabulated quadrupole moment Q (Stone, IAEA, INDC(NDS)-0833, 2021).", "The gradients are those of the magnetic state, whose order, uneven filling of the orbitals or slight distortion can give a site a gradient or an asymmetry that the structure's symmetry forbids. Where it makes a site's atoms differ, the largest is given. An NQR line leaves out the hyperfine field of that order, which would split it.", "The remaining notes are on the crystal's structure and ground state.", "r²SCAN puts the magnetic metals Cr, Fe and Co too low in energy beside many of their compounds, so one that has been made can seem unstable, most of all where that element is among its competing phases."], "caution": "Some of these results are doubtful; see the notes after them.", "structure": {"cell": {"a": 4.105, "c": 9.977}, "sites": [["Y", "2a", 0, 0, 0], ["Co", "2c", 0, 0.5, 0.25], ["Rh", "2d", 0, 0.5, 0.75], ["Ge", "4e", 0, 0, 0.3729]], "relaxed_in": "r²SCAN", "starting_structure": "a calculated one from the Alexandria database"}, "values": {"sites": {"Y": {"Vzz_1e21_V_per_m2": -3.55, "asymmetry": 0.0}, "Co": {"Vzz_1e21_V_per_m2": -0.21, "asymmetry": 0.17, "Vzz_axis": "along c", "isotope": "59Co", "quadrupole_coupling_size_MHz": 2.15, "highest_NQR_line_MHz": 0.459}, "Rh": {"Vzz_1e21_V_per_m2": -1.07, "asymmetry": 0.3}, "Ge": {"Vzz_1e21_V_per_m2": 6.28, "asymmetry": 0.52, "isotope": "73Ge", "quadrupole_coupling_size_MHz": 29.8, "highest_NQR_line_MHz": 4.85}}}, "ground_state": {"method": "r²SCAN", "program": "dft", "energy_above_hull_meV_per_atom": 20, "magnetic_order": "antiferromagnetic"}, "notes_on_the_results": {"notes": ["At Co, a coarser mesh of k-points changes the gradient by 9%.", "By Löwdin's projections, Co's d orbitals hold 7.91 electrons, and dxy + dx²−y² − (dxz + dyz)/2 − dz² is −0.08, with z along the axis of Vzz. These counts move charge from anions to cations, so they compare only between sites with like neighbours, and to about 0.03 electron. A positive imbalance makes Vzz more positive, but uneven p orbitals, which aren't counted, often outweigh it.", "At Y, Rh and Ge, a coarser mesh of k-points may change the gradient by up to a quarter, or by 0.04 × 10²¹ V/m² where it is small.", "The remaining notes are on the crystal's structure and ground state.", "Only some starts reach its moments, and DFT often gives such a metal moments that the real one lacks, so this one's may not be real."]}, "run_times": {"this_property": ["r²SCAN single point with electric field gradients, 2 runs (10 atoms, spin-polarised): 2.0 min (11×11×11 k-mesh) and 4.0 min (2,352 k-points) on 16 vCPUs (AMD EPYC).", "r²SCAN single point (10 atoms, 576 k-points, spin-polarised): 90 s on 16 vCPUs (AMD EPYC).", "Together these used 2.0 vCPU-hours."]}}